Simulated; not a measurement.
{"formula": "Pd3PtGe", "space_group": "C2/m", "property": "optical response and colour of a metal", "method": {"name": "r²SCAN", "program": "dft", "known_error": "In our tests on 21 metals, its reflectance near 633 nm missed the measured one by 4 percentage points in the median, but by 19 to 28 in copper, TiN and AuAl₂, and in an earlier test by 38 in VN."}, "notes": ["The spectrum is that of independent particles, without local fields or spin–orbit coupling. The free electrons' damping isn't calculated, but taken as 0.1 eV. The transitions between bands are smeared by 0.1 eV, and their lifetimes, which would smooth peaks and dips, are left out.", "A reflectance is a flat surface's at normal incidence, and the colour is that of its mirror reflection in daylight. They and ε are means over polarisations. The film is free-standing and has that mean ε, and the sunlight is AM1.5G. The sphere is far smaller than the wavelength, and a value for a range is a mean over photon energy.", "The lowest plasmon is taken as the first energy at which ε₁ rises through zero with an ε₂ under 2, or under 5 if that zero is sharp."], "values": {"unscreened_plasma_energy_of_free_electrons_eV": 4.66, "least_unscreened_plasma_energy_over_polarisations_eV": 3.72, "polarisation_of_plasmon_and_onset": "in the direction in which the crystal conducts best", "lowest_plasmon_eV": null, "interband_onset_eV": null, "reflectance_percent": {"450 nm": 53, "550 nm": 57, "633 nm": 62, "650 nm": 63}, "permittivity_at_633_nm": {"ε1": -7.6, "ε2": 18}, "interband_ε2": {"0.5 eV": 85, "0.75 eV": 65, "1 eV": 41, "1.25 eV": 30, "1.5 eV": 26, "2 eV": 17, "3 eV": 12, "5 eV": 6.1}, "plasmonic_quality_−ε1/ε2_at_633_nm": 0.43, "colour_CIELAB": {"L*": 80, "a*": 2, "b*": 4, "C*": 5}, "sunlight_absorbed_by_an_opaque_piece_percent": 35, "daylight_through_a_10_nm_film_percent": 26, "width_of_hyperbolic_range_eV": 0.0, "absorption_of_a_small_sphere_in_water_um2_per_um3": {"400 to 700 nm": 18, "700 to 1350 nm": 4.4}, "mean_interband_ε2_from_800_to_2500_nm": 46}, "structure": {"cell": {"a": 11.644, "b": 2.876, "c": 9.085, "beta": 94.45}, "sites": [["Pd", "4i", 0.1174, 0, 0.4691], ["Pd", "4i", 0.2618, 0, 0.7358], ["Pd", "4i", 0.3467, 0, 0.0426], ["Pt", "4i", 0.0404, 0, 0.1637], ["Ge", "4i", 0.4172, 0, 0.3135]], "relaxed_in": "r²SCAN", "starting_structure": "a calculated one from the Alexandria database"}, "ground_state": {"method": "r²SCAN", "program": "dft", "energy_above_hull_meV_per_atom": 81, "magnetic_order": "none"}, "notes_on_the_results": {"notes": ["The free electrons' plasma energy is 4.66 eV (5.3 along b, 4.8 at 24° from a and 3.7 at 29° from c). The plasmon is given for light polarised in the direction in which the crystal conducts best. That polarisation's ε₁ first rises through zero at 4.14 eV, but with an ε₂ of 7.3 that is too damped to count as a plasmon. That polarisation has no plasmon up to 24 eV.", "For light polarised in the direction in which the crystal conducts best, the ε₂ of the transitions between bands is already over 1 at 0.3 eV, the lowest energy that is looked at, so no onset is given.", "At 633 nm, depending on the polarisation, the reflectance runs from 60 to 64%, a contrast of 3 points by the unrounded values.", "The absorption of a small sphere of it in water has no strong, clear peak between 0.5 and 5 eV, but rises to 71 μm² per μm³ by 5 eV. The sphere's plasmon needs ε₁ near −3.5 and a small ε₂.", "From 5.09 eV to 7.26 eV, ε₁ is negative for one polarisation and positive for another, and that is the widest of several such stretches. But to count as hyperbolic it has to be larger in size than ε₂ in both, and no such range is 0.05 eV wide. Within that stretch it comes nearest at 5.40 eV, where ε is −0.81 + 5.7i at 13° from c and 0.80 + 5.7i along b."]}, "run_times": {"this_property": ["r²SCAN single point with independent-particle optics (10 atoms, 400 k-points, 176 bands, k·p interpolation between the k-points): 5.6 min on 4 vCPUs (Intel Xeon)."]}}